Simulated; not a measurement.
{"formula": "Sc3Hf2Co2", "space_group": "C2/m", "property": "magnetic ground state among collinear orders", "method": {"name": "r²SCAN", "program": "dft", "known_error": "On metals of V to Ni other than oxides and halides in our tests, it told rightly whether a magnet has a net moment or is an antiferromagnet in 82 of 96, made strong magnets' net moments 14% too large on average, and gave moments to 13 of 22 that have no magnetic order. Its competing phases and elements may have used any of our builds. Put on one zero, their energies agreed within 0.13 meV per atom in nine of ten, but about one magnetic run in fifty ended in another state."}, "notes": ["The moments are spins alone, and a site's is that within a sphere whose radius is about 0.4 of its atom's shortest bond.", "A label such as Sc1 counts that element's sites, in the structure's order.", "The values with spin–orbit coupling rest on a further run, with no atom moved and the spins started along c. All the others leave it out.", "r²SCAN puts the magnetic metals Cr, Fe and Co too low in energy beside many of their compounds, so one that has been made can seem unstable, most of all where that element is among its competing phases.", "Plain r²SCAN's moments in the antiferromagnetic metals that we tested were about right where the measured ones are large, but 1 to 2 μB too high where those are about 2 μB or less. Plain r²SCAN also gives moments, small or large, to many metals that have no magnetic order."], "caution": "Some of these results are doubtful; see the notes after them.", "values": {"magnetic_order": "antiferromagnetic", "kind_of_order_is_decided_in_this_method": true, "net_moment_μB_per_formula_unit": 0.0, "site_moments_μB": {"Sc1": [0.14, -0.14], "Sc2": [0.07, -0.07], "Hf": [0.11, -0.11], "Co": [0.76, -0.76]}, "with_spin_orbit": {"sizes_of_spin_moments_μB": {"Co": 0.75}}, "without_it_on_the_same_k_points": {"sizes_of_spin_moments_μB": {"Co": 0.76}}, "list_of_orders": [{"order": "the ground state's order (spins opposed in none of the Co–Co pairs at 4.26 Å, all at 4.32 Å and none at 5.05 Å)", "energy_meV_per_magnetic_atom": -8.3}, {"order": "spins opposed in all of the Co–Co pairs at 4.26 Å, all at 4.32 Å and all at 5.05 Å", "energy_meV_per_magnetic_atom": -2.9}, {"order": "spins opposed in none of the Co–Co pairs at 4.26 Å, all at 4.32 Å and all at 5.05 Å", "energy_meV_per_magnetic_atom": -0.3}, {"order": "spins opposed in all of the Co–Co pairs at 4.26 Å, none at 4.32 Å and none at 5.05 Å", "energy_meV_per_magnetic_atom": -0.2}, {"order": "parallel spins", "energy_meV_per_magnetic_atom": 0}]}, "structure": {"cell": {"a": 11.067, "b": 3.223, "c": 8.36, "beta": 115.56}, "sites": [["Sc", "2a", 0, 0, 0], ["Sc", "4i", 0.1156, 0, 0.4353], ["Hf", "4i", 0.3338, 0, 0.1811], ["Co", "4i", 0.3187, 0, 0.7643]], "relaxed_in": "r²SCAN", "starting_structure": "a calculated one from the Alexandria database"}, "ground_state": {"method": "r²SCAN", "program": "dft", "energy_above_hull_meV_per_atom": 105}, "notes_on_the_results": {"notes": ["By their coarse meshes of k-points, the list's energies can be several meV off.", "Spins are parallel out to 4.24 Å, and opposed in all of the Co–Co pairs at 4.32 Å and in none at 5.06 Å. The spins form (001) layers 3.6 to 4.0 Å apart, two up and two down.", "This is the lowest state found from 14 collinear starts. The list's distances and energies, per Co, are from rougher runs with fewer k-points, on the structure relaxed from parallel spins. With the two compared states relaxed and with the full k-points, this state lies 8.9 meV per Co below the state whose large Co spins are parallel. The list leaves out further states, from +0.1 up."]}}